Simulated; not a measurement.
{"formula": "VOs", "space_group": "Pm-3m", "property": "optical response and colour of a metal", "method": {"name": "r²SCAN", "program": "dft", "known_error": "In our tests on 21 metals, its reflectance near 633 nm missed the measured one by 4 percentage points in the median, but by 19 to 28 in copper, TiN and AuAl₂, and in an earlier test by 38 in VN."}, "notes": ["The spectrum is that of independent particles, without local fields or spin–orbit coupling. The free electrons' damping isn't calculated, but taken as 0.1 eV. The transitions between bands are smeared by 0.1 eV, and their lifetimes, which would smooth peaks and dips, are left out.", "A reflectance is a flat surface's at normal incidence, and the colour is that of its mirror reflection in daylight. They and ε are means over polarisations. The film is free-standing and has that mean ε, and the sunlight is AM1.5G. The sphere is far smaller than the wavelength, and a value for a range is a mean over photon energy. The dip is the lowest clear local minimum from 390 to 750 nm, and its place is only rough.", "These are the figures of the magnetic order that is given, and can change much with that order. The plasma energy and colour can be far off if the moments are false.", "The lowest plasmon is taken as the first energy at which ε₁ rises through zero with an ε₂ under 2, or under 5 if that zero is sharp. The strongest peak of energy loss can lie far higher. Over 8 eV ε₁ often grazes zero, so the plasmon can be many eV wide, and another zero could have counted. Its energy hasn't been tested against measurement.", "The remaining notes are on the crystal's structure and ground state.", "r²SCAN can give a metal moments that are too large, or that the real one lacks, and can choose the wrong order."], "structure": {"cell": {"a": 3.009}, "sites": [["V", "1a", 0, 0, 0], ["Os", "1b", 0.5, 0.5, 0.5]], "relaxed_in": "r²SCAN", "starting_structure": "a calculated one from the Materials Project"}, "values": {"unscreened_plasma_energy_of_free_electrons_eV": 6.83, "lowest_plasmon_eV": 12.14, "interband_onset_eV": null, "reflectance_percent": {"450 nm": 54, "550 nm": 58, "633 nm": 53, "650 nm": 54}, "permittivity_at_633_nm": {"ε1": 12, "ε2": 26}, "dip_in_reflectance": {"wavelength_nm": 450, "reflectance_percent": 54}, "interband_ε2": {"0.5 eV": 28, "0.75 eV": 8.5, "1 eV": 9.5, "1.25 eV": 16, "1.5 eV": 25, "2 eV": 25, "3 eV": 31, "5 eV": 12}, "colour_CIELAB": {"L*": 80, "a*": -4, "b*": 2, "C*": 5}, "sunlight_absorbed_by_an_opaque_piece_percent": 40, "daylight_through_a_10_nm_film_percent": 13, "absorption_of_a_small_sphere_in_water_um2_per_um3": {"400 to 700 nm": 7.4, "700 to 1350 nm": 5.0}, "mean_interband_ε2_from_800_to_2500_nm": 15}, "ground_state": {"method": "r²SCAN", "program": "dft", "energy_above_hull_meV_per_atom": 13, "magnetic_order": "ferromagnetic"}, "notes_on_the_results": {"notes": ["The mean ε₁ first rises through zero at 1.13 eV, but with an ε₂ of 15 that is too damped to count as a plasmon. The lowest zero that is sharp, or has little loss, is the plasmon at 12.14 eV.", "Up to 8 eV, the mean ε₂ of the transitions between bands has local peaks of 35 at 2.3 eV and 35 at 3.5 eV. It is already over 1 at 0.3 eV, the lowest energy that is looked at, so no onset is given. A clear window, in which it stays under 1 just above the plasmon, is looked for only where the plasmon lies under 5 eV.", "Between 0.5 and 5 eV, a small sphere of it in water absorbs with its most prominent peak at 1.09 eV, where its cross-section for each volume is 8.0 μm² per μm³ and ε is −3.8 + 15i. By 5 eV that cross-section has risen further, to 32. The sphere's plasmon needs ε₁ near −3.5 and a small ε₂."]}, "run_times": {"this_property": ["r²SCAN single point with independent-particle optics (2 atoms, 8,788 k-points, 20 empty bands, spin-polarised): 2.1 min on 4 vCPUs (AMD EPYC)."]}}